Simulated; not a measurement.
{"formula": "MoCrB", "space_group": "Pmma", "property": "magnetic ground state among collinear orders", "method": {"name": "r²SCAN", "program": "dft", "known_error": "On metals of V to Ni other than oxides and halides in our tests, it told rightly whether a magnet has a net moment or is an antiferromagnet in 82 of 96, made strong magnets' net moments 14% too large on average, and gave moments to 13 of 22 that have no magnetic order. Its competing phases and elements may have used any of our builds. Put on one zero, their energies agreed within 0.13 meV per atom in nine of ten, but about one magnetic run in fifty ended in another state."}, "notes": ["The moments are spins alone, and a site's is that within a sphere whose radius is about 0.4 of its atom's shortest bond.", "A label such as Mo1 counts that element's sites, in the structure's order.", "Moments that are too large can reverse the polarisation's sign, as they do in iron.", "r²SCAN puts the magnetic metals Cr, Fe and Co too low in energy beside many of their compounds, so one that has been made can seem unstable, most of all where that element is among its competing phases.", "In our tests r²SCAN made most magnetic metals' net moments too large, a few by over half. A weak moment can be several times too large, and even a large one may not be real."], "caution": "Some of these results are doubtful; see the notes after them.", "values": {"magnetic_order": "ferromagnetic", "kind_of_order_is_decided_in_this_method": true, "net_moment_μB_per_formula_unit": 0.52, "magnetisation_T": 0.19, "site_moments_μB": {"Mo1": -0.2, "Mo2": -0.15, "Cr1": 0.44, "Cr2": 0.77, "B1": -0.05}, "spin_polarisation_at_fermi_level_percent": -41, "list_of_orders": [{"order": "parallel spins", "energy_meV_per_magnetic_atom": 0}, {"order": "spins opposed in none of the Cr1–Cr2 pairs at 2.62 Å, none of the Cr2–Cr2 pairs at 2.68 Å, none at 3.06 Å and all of the Cr1–Cr2 pairs at 4.04 Å", "energy_meV_per_magnetic_atom": 6.4}, {"order": "spins opposed in none of the Cr1–Cr2 pairs at 2.62 Å, all of the Cr2–Cr2 pairs at 2.68 Å, all at 3.06 Å and all of the Cr1–Cr2 pairs at 4.04 Å", "energy_meV_per_magnetic_atom": 14.8}, {"order": "spins opposed in all of the Cr1–Cr2 pairs at 2.62 Å, none of the Cr2–Cr2 pairs at 2.68 Å, all at 3.06 Å and all of the Cr1–Cr2 pairs at 4.04 Å (0.2 to 0.5 μB on Cr)", "energy_meV_per_magnetic_atom": 18.0}]}, "structure": {"cell": {"a": 10.363, "b": 3.057, "c": 6.08}, "sites": [["Mo", "2e", 0.25, 0, 0.149], ["Mo", "4i", 0.0481, 0, 0.7685], ["Cr", "2f", 0.25, 0.5, 0.8013], ["Cr", "4j", 0.1223, 0.5, 0.4295], ["B", "2e", 0.25, 0, 0.5545], ["B", "4j", 0.0877, 0.5, 0.0535]], "relaxed_in": "r²SCAN", "starting_structure": "a calculated one from the Alexandria database"}, "ground_state": {"method": "r²SCAN", "program": "dft", "energy_above_hull_meV_per_atom": 59}, "notes_on_the_results": {"notes": ["By their coarse meshes of k-points, the list's energies can be several meV off.", "The polarisation is averaged over about 0.1 eV, and is negative since it favours the minority spin.", "Another structure of this formula, one from OQMD in space group Pnma, lies 23 meV per atom below the crystal.", "This is the lowest state found from 23 collinear starts. The list's distances and energies, per Cr, are from rougher runs with fewer k-points, on the structure relaxed from parallel spins. With the two compared states relaxed and with the full k-points, the best other state lies 6.3 meV per Cr higher. The list leaves out further states, from +15.0 up."]}}